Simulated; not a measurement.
{"material": "amorphous P₁₀Se₈₀Te₁₀", "nominal_atomic_percent": {"P": 10.0, "Se": 80.0, "Te": 10.0}, "how_its_cells_were_made": "A learned potential (a NEP) cooled 6 melts of about 100 atoms (starting temperature 1200 K) at 0.7 K/ps, under 0.3 GPa, and another, PET-MAD, annealed them. VASP, in r²SCAN+rVV10 without spin, then relaxed each glass's atoms and volume at 0 K. The melts were cooled under a load, which was chosen to bring six trial glasses near their measured densities. So fast a quench leaves more disorder than a real glass has, and the composition may really crystallise or unmix.", "cell": "Number 5 of 6. One cell's values scatter about the glass's.", "atoms_in_the_cell": {"P": 10, "Se": 80, "Te": 10}, "structure": {"method": "A learned potential's quench, last relaxed in r²SCAN+rVV10 by our DFT code.", "cubic_cell_side_angstrom": 14.544, "positions_angstrom": {"P": [[3.24, 5.09, 11.21], [11.57, 7.73, 2.04], [3.16, 0.02, 13.94], [1.07, 8.06, 11.39], [0.13, 10.54, 9.75], [6.74, 11.49, 1.83], [9.79, 8.33, 4.59], [11.85, 5.98, 0.69], [6.2, 7.57, 1.99], [9.56, 8.45, 1.33]], "Se": [[7.27, 12.97, 3.23], [6.26, 8.41, 14.37], [14.01, 2.44, 1.83], [9.3, 7.47, 13.82], [3.04, 3.03, 12.26], [10.79, 4.17, 1.12], [0.37, 13.58, 5.09], [3.72, 7.21, 5.99], [3.59, 12.21, 11.15], [2.59, 9.2, 6.0], [7.16, 4.27, 7.21], [7.22, 12.3, 9.33], [6.9, 8.92, 6.25], [5.13, 12.62, 6.35], [14.05, 7.6, 7.43], [4.63, 13.99, 12.22], [11.49, 13.26, 11.33], [4.68, 11.62, 0.85], [2.59, 13.31, 9.27], [8.13, 11.41, 0.01], [4.75, 4.46, 9.66], [4.29, 13.96, 1.25], [1.88, 5.57, 5.45], [6.67, 9.58, 3.1], [5.59, 4.47, 5.4], [7.57, 1.99, 7.15], [2.04, 9.25, 9.65], [1.19, 9.64, 2.43], [1.72, 12.79, 14.15], [0.21, 4.72, 13.56], [0.56, 12.54, 12.11], [10.08, 3.23, 4.68], [7.62, 0.05, 10.27], [5.11, 1.21, 4.32], [10.06, 2.05, 11.82], [13.76, 1.48, 11.71], [11.56, 14.46, 2.71], [4.39, 6.55, 2.48], [11.73, 7.39, 7.75], [2.9, 10.25, 3.89], [0.09, 6.94, 5.18], [9.58, 4.48, 9.48], [14.09, 2.76, 4.89], [9.59, 0.49, 13.58], [4.69, 7.0, 13.27], [5.21, 2.73, 13.04], [14.17, 6.07, 0.81], [3.27, 11.89, 7.56], [14.04, 10.79, 7.61], [11.46, 9.79, 5.16], [12.14, 3.04, 12.41], [8.79, 7.42, 6.41], [7.86, 6.22, 2.54], [1.54, 9.33, 13.2], [9.91, 11.53, 4.63], [10.05, 13.92, 7.43], [7.24, 7.11, 10.98], [12.31, 1.03, 0.8], [6.59, 9.53, 8.46], [11.08, 6.55, 3.95], [12.18, 13.78, 6.47], [7.74, 1.37, 0.09], [10.82, 11.39, 10.0], [8.18, 5.04, 11.37], [5.22, 3.26, 0.83], [13.78, 13.17, 8.07], [6.16, 1.22, 8.94], [1.23, 5.05, 10.1], [0.47, 13.44, 2.67], [12.85, 12.38, 12.98], [8.99, 11.87, 6.74], [13.51, 8.78, 10.72], [1.03, 2.74, 0.19], [13.83, 1.83, 9.38], [9.65, 10.0, 11.39], [4.06, 2.8, 5.85], [11.56, 6.96, 13.25], [3.96, 13.8, 4.63], [13.16, 3.9, 6.7], [1.23, 1.17, 5.46]], "Te": [[1.56, 2.82, 8.86], [9.43, 1.09, 3.5], [2.71, 7.62, 0.23], [11.84, 5.64, 9.68], [7.7, 4.03, 0.67], [7.18, 10.99, 11.43], [10.9, 2.78, 7.06], [10.4, 10.83, 1.0], [5.41, 6.99, 9.09], [13.78, 11.26, 2.84]]}}, "density": {"method": "The volume that VASP's r²SCAN+rVV10 gave after the learned potential's quench.", "known_error": "It was about 4% under the measured density in 32 chalcogenide glasses and films.", "g_per_cm3": 4.27}, "thermal_conductivity": {"method": "Calculated by the harmonic theory of Allen and Feldman, in r²SCAN+rVV10 without spin, by our plane-wave PAW DFT code. That relaxed the cell's atoms again at its volume, to 0.003 eV/Å, and found its force constants by perturbation theory, at 300 eV and Γ. They were interpolated to 4×4×4 wavevectors. The long-ranged forces of the Born charges are left out in this cell, where the filled and empty levels at that k-point, which may be a defect's, lie within 0.5 eV, and the levels there are smeared by 0.05 eV. A mode's diffusivity sums its couplings to the others by the heat flux, and we gave that sum's delta function a Gaussian's standard deviation of 0.34 meV, which is four spacings of the lower half of the modes. The modes have Bose–Einstein statistics, and the structure is frozen at every temperature. Anharmonicity, the long free paths of sound waves, any electrons' heat and a film's interfaces are left out.", "known_error": "It usually reads low, and it failed its check on changes. For about 35 chalcogenide glasses and films at room temperature, it gave a median of about 0.75 of the measured value, and 0.6 to 1.15 for eight in ten. Most bulk selenides read about 0.7, as did Ge₂Sb₂Te₅, the best-measured film, while one laboratory's films and two Te-rich glasses mostly read high. It followed the changes among bulk Ge–Ga–Se glasses, but among like tellurides it did worse than assuming none. Other temperatures are unchecked, and many such glasses soften or crystallise below 600 K.", "cautions": ["Some of these results are doubtful; see the notes after them."], "at_300_k_w_per_m_k": 0.137, "along_x_y_and_z_at_300_k_w_per_m_k": [0.139, 0.131, 0.14], "by_temperature_w_per_m_k": {"100 K": 0.129, "150 K": 0.134, "200 K": 0.135, "250 K": 0.136, "300 K": 0.137, "400 K": 0.137, "500 K": 0.138, "600 K": 0.138}, "notes_on_the_results": {"cautions": ["In this cell, some interpolated modes away from Γ are imaginary, and are left out."]}}, "run_times": ["r²SCAN+rVV10 relaxation, perturbation theory and Allen–Feldman sums in our DFT code (100 atoms): 963 s on 16 vCPUs (AMD EPYC)."]}